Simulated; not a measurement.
{"series": "Selective deposition: each precursor, with no inhibitor, on two surfaces. The first is bare Cu(100), and the second is amorphous SiO₂ with 4.1 OH per nm²", "what_changes": "the precursor", "about": "These values are gathered from the members' own records, and the series may have further members that aren't given here. A pair of members is compared in the methods that have both. The methods disagree on it if two put it in opposite orders, each by more than any stated margin, and it's otherwise too close to tell if one is within that margin. Signs are counted likewise. A percentage is null where the mean size is within the margin. Agreement between methods doesn't show that they're right.", "quantities": [{"quantity": "log₁₀ of the precursor's uptake on the first surface over that on the second, at 250 °C", "methods_and_checks": ["Plane-wave PAW DFT, on periodic slabs. Learned potentials quenched any glass and proposed the poses and paths, and r²SCAN+rVV10 refined the lowest, so it gives the structures, bond lengths and charges. The other functionals' energies are single points on those structures, with hybrids only where the slab has a gap. A lower pose or path may exist, and only a few sorts of first reaction were searched. Rates are by transition-state theory, with the precursor at 10 Pa, and some vibrations only estimated. They can't exceed the collisions, so methods that reach that limit agree whatever their barriers. The precursor's uptake is how often an empty site gains it for at least a second. Where the bound molecule stays that long, every collision is assumed to count, less any that a calculated saddle before that state turns back. Otherwise it's the collisions times the chance of its likeliest reaction that leaves its central atom there. It has a range where a product can fall back or carry that atom off, or where the whole molecule, if it ignored its neighbours, would fill most sites but leaves within a second, as the further step that uses that state up takes a second or no time. Where r²SCAN+rVV10 has a by-product leave within that second, its calculated exit is the further step, and gives no range. A method that gives a member such a range has no value for it, so the tallies leave it out, and can overstate the agreement. An H that splits off on a metal is assumed not to return. rev-vdW-DF2 and optB88-vdW are close kin, so their agreement shows little. A star marks what is bound to the surface, and ·H a molecule or ligand that has taken up a hydrogen. This method's transition states missed our check against measurements: r²SCAN+rVV10 put 18 of 19, mostly of small molecules on silicon and metals, lower against the gas than experiments do, and was off by 0.38 eV on average (76% of their mean size, or 3.7 decades in a rate at 250 °C), and rev-vdW-DF2 by 0.30 eV (59%). A second check judged r²SCAN+rVV10's mean errors by pass marks that we fixed beforehand. Its measurements are mostly of small molecules, and its desorptions mostly of weakly bound ones, near 200 K. The 55 free-energy barriers to desorption from metals were 22% off, mostly too high, which passes, but is no better than guessing one value for all (rev-vdW-DF2 was 30% off, mostly too low, and misses). Without Au and Ag r²SCAN+rVV10's error is 32%, which would miss. The 31 on bare oxides and graphite were 18% off, which passes (rev-vdW-DF2 was 29% off, and misses). The 20 prefactors of desorption were 1.5 decades off, mostly too high, which only just passes, but is no better than guessing one value for all. The 16 free-energy barriers to a first reaction on metals were 26% off, mostly too low, which misses (rev-vdW-DF2 was 26% off, mostly too low, and misses). The 14 free-energy barriers to a layer's decomposition on metals were 51% off, mostly too high, which misses, and is no better than guessing one value for all (rev-vdW-DF2 was 50% off, and misses). The worst was four times too high, in a perfect layer that left its fragments no free site, and 3 more layers gave no value. The 10 chances that a precursor reacts at a collision were 4.2 decades off, too high in 8, which misses, and is no better than guessing one value for all (rev-vdW-DF2 was 4.0 decades off, too high in 8, and misses). About half of those references are our estimates from the dose that saturates a face, whereas the calculation is for its best site. The 12 chances that H₂ or CH₄ reacts at a collision with a metal were 1.6 decades off, too high in 12, which passes (rev-vdW-DF2 was 1.0 decades off, too high in 10, and passes). The 43 full layers' densities were 27% off, which misses. On metals the outcome was right for 42 of 43 molecules that react on heating, and 18 of 27 that leave whole, which misses. Another 5 of its slowest cases hadn't ended. No rate was checked for a precursor of Mo, Ru or Hf, on a native oxide, or for any precursor on a layer. Such calculations failed our test of whether they predict a measured selectivity. A kinetic rule, which we fixed beforehand, turned their energies into a call of growth on one surface, on the other, or with no selectivity. It was right for 22 of 50 published cases (44%), where always saying “no selectivity” is right for 25. Of the 25 selective cases it got 6 and had 3 backwards, and it called 9 of the other 25 selective. Where all the functionals agreed it was right for 19 of 38. On 24 further cases it got 11, as does that same guess. This tests the slabs, the energies and that rule together, and says nothing of any one energy's accuracy. The simpler comparisons of rates that are given here weren't tested themselves, and neither they nor the methods' agreement should be read as a forecast of whether or where a film grows. Each surface is one small, ideal patch, which is taken to stay as it is. A rate is that of the most reactive site that was found, however scarce, so a face with few such sites can seem as reactive as one with many. Steps, grain boundaries, dirt, later reactions, the precursor's decomposition in the gas and the growth of nuclei are left out, so a ratio of first steps' rates isn't a film's selectivity."], "members": [{"member": "Hf(NEtMe)₄ [tetrakis(ethylmethylamido)hafnium]", "note": "By r²SCAN+rVV10, on Cu(100) the precursor is taken up by reacting (Hf(NEtMe)₄ → C₁₂H₃₁HfN₄* + H*, by C–H scission), at about 10^4 s⁻¹. On Cu(100) that holds only if the H that it loses doesn't return. On SiO₂ the precursor is taken up by reacting (O–H* + Hf(NEtMe)₄ → O–Hf(NEtMe)₃* + HNEtMe, with further changes of bonds), at about 10^4 s⁻¹. On SiO₂ DFT didn't search for a barrier on the way to that path's start, so the rate may be too high. Its calculated uptake is within tenfold on the two by r²SCAN+rVV10, but at least tenfold faster on SiO₂ by rev-vdW-DF2, but left undecided between the two by optB88-vdW. It's over 1 s⁻¹ on both by all 3 methods. Its binding on Cu(100) has these doubts. The bound molecule comes within 2.3 Å of its periodic image, so its energy includes that contact. Its reaction on Cu(100) has these doubts. On its path the molecule comes near its periodic image, so the values include that contact. Its reaction energy is that of a lower form of the product, to which no way was calculated. Its reaction on SiO₂ has these doubts. Bonds other than its own changed too, and the energies include that.", "r²SCAN+rVV10": 0.0}, {"member": "HfCl₄ [hafnium tetrachloride]", "note": "By r²SCAN+rVV10, on Cu(100) the precursor is taken up by reacting (HfCl₄ → HfCl₃* + Cl*), at about 10^1 s⁻¹, or at about 10^4 s⁻¹ if the whole molecule, which fills most sites but leaves within a second, is used up at once. On Cu(100) that uptake is an empty site's, but most sites hold the whole molecule, and so react at about 10^-1 s⁻¹. On SiO₂ the precursor is taken up by reacting (O–H* + HfCl₄ → O–HfCl₃* + HCl), at about 10^4 s⁻¹. Its calculated uptake is left undecided between the two by all 3 methods. It's over 1 s⁻¹ on both by r²SCAN+rVV10."}, {"member": "MoCl₅ [molybdenum pentachloride]", "note": "By r²SCAN+rVV10, on Cu(100) the precursor binds by 4.4 eV and stays, and is assumed to be taken up at every collision, which is an upper limit, as any barrier on its way in is left out. On SiO₂ the precursor is taken up by reacting (O–H* + MoCl₅ → O–MoCl₄* + HCl), at about 10^3 s⁻¹. Its calculated uptake is at least tenfold faster on Cu(100) by r²SCAN+rVV10 and rev-vdW-DF2, but within tenfold on the two by optB88-vdW. It's over 1 s⁻¹ on both by all 3 methods. Its reaction on SiO₂ has these doubts. Another proposed path, which might be lower, came to nothing in DFT.", "r²SCAN+rVV10": 1.0, "rev-vdW-DF2": 2.0, "optB88-vdW": 0.0}, {"member": "MoOCl₄ [tetrachlorooxomolybdenum]", "note": "By r²SCAN+rVV10, on Cu(100) the precursor binds by 3.7 eV and stays, and is assumed to be taken up at every collision, which is an upper limit, as any barrier on its way in is left out. On SiO₂ the precursor is taken up by reacting (O–H* + MoOCl₄ → O–MoOCl₃* + HCl), at about 10^1 s⁻¹. On SiO₂ that reaction may have an easier way than the one that is given, so the rate may be too low. Its calculated uptake is at least tenfold faster on Cu(100) by all 3 methods. It's over 1 s⁻¹ on both by all 3 methods. Its binding on Cu(100) has these doubts. The single point of the bound molecule has a force of 0.10 eV/Å, where the run that made its structure had 0.02. That run had no spin, and the single point has moments. Its reaction on SiO₂ has these doubts. Its top is that of an earlier step, on the one way that DFT traced back from its path's start, and another way might be lower.", "r²SCAN+rVV10": 2.7, "rev-vdW-DF2": 3.6, "optB88-vdW": 2.4}, {"member": "Ru(tmm)(CO)₃ [tricarbonyl(trimethylenemethane)ruthenium]", "note": "By r²SCAN+rVV10, on Cu(100) the precursor binds by 2.1 eV and stays, and is assumed to be taken up at every collision, which is an upper limit, as any barrier on its way in is left out. On Cu(100) its bound state already has a bond far longer than in the gas, and so is partly reacted. On SiO₂ the precursor is taken up by reacting (O–H* + Ru(tmm)(CO)₃ → O–Ru(CO)₃(tmm·H)*), at about 10^-4 s⁻¹. Its calculated uptake is at least tenfold faster on Cu(100) by all 3 methods. Its binding on Cu(100) has these doubts. The bound molecule has a bond far longer than in the gas (Ru–C, by 119%), so it's only loosely called whole. Its binding, and the barriers that count from it, are those of a molecule that has already opened or partly come apart. Its reaction on SiO₂ has these doubts. Its reaction energy is that of a lower form of the product, to which no way was calculated.", "r²SCAN+rVV10": 8.0}, {"member": "RuO₄ [ruthenium tetroxide]", "note": "By r²SCAN+rVV10, on Cu(100) the precursor binds by 3.7 eV and stays, and is assumed to be taken up at every collision, which is an upper limit, as any barrier on its way in is left out. On SiO₂ the precursor is taken up by reacting (O–H* + RuO₄ → O–RuO₃(OH)*), at under 10^-10 s⁻¹, or at about 10^-6 s⁻¹ if that product, which can fall back, is used up at once. Its calculated uptake is at least tenfold faster on Cu(100) by all 3 methods."}]}, {"quantity": "the precursor's binding energy on the first clean surface less that on the second, in eV, which is negative where the first binds it more strongly"}]}